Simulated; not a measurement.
{"material": "amorphous La₀.₈Al₀.₂O₀.₉₁N₀.₃₉ on monolayer WS₂", "family": "amorphous insulators on monolayer channels", "design": {"channel": "WS2", "host": "La", "guest": "Al", "share": 0.2, "nitrogen": 0.3}, "what": "one cell of amorphous La₀.₈Al₀.₂O₀.₉₁N₀.₃₉", "formula": "Al8La32N16O36", "method": "Quenched from the melt with the learned potential PET-MAD, which also gave the vibrations, and relaxed with its cell in r²SCAN (our DFT code). The gap with vibrations is from one snapshot, so its difference from the gap at rest is noisy. A gap is at Γ. It passes over one filled level for every 20 anions, and up to as many empty ones that are spread over fewer than ten atoms. The optical permittivity is from r²SCAN in VASP.", "check_against_measurements": {"summary": "This method failed its check, against 20 barriers for holes by photoemission on MoS₂ and WS₂ of one or more layers. A change of insulator was 1.31 eV off (root mean square), where 0.5 was allowed and predicting no change gives 1.28. The values were 1.0 eV off, and the worst, one each of TiO₂ and ZnO, 2.5 eV. Three changes of channel on silica were 0.95 eV off, against 0.57. Six conduction edges by internal photoemission were from 0.4 eV too low to 1.4 eV too high. These figures are from before hydrogen was tethered to the anions in the melt. The channel's gap, which the barrier for electrons subtracts, is unchecked, as are the density, the permittivity and the bonds.", "properties": {}}, "caveats": ["By our own rule, a cell is partly crystallised if its cations' strongest Bragg peak is over half a perfect crystal's. Glassy ones have 0.15 to 0.4 of it, and some lie between.", "The hybrid's gaps of these glasses can miss those of real films by about 2 eV either way. Silica's is 9.9 eV against a measured 8.9 (Afanas'ev and Stesmans, 2000)."], "quench_ps": 13.8, "partly_crystallised": false, "density_g_cm3": 5.716, "optical_permittivity_zz": 4.891, "gap_ev": {"r2scan": 2.642, "hse06": 3.388, "dielectric_dependent_pbe0": 3.783, "dielectric_dependent_pbe0_with_vibrations": 3.628}, "cations": {"Al": {"anions_around": 4.0, "median_bond_angstrom": 1.831}, "La": {"anions_around": 6.156, "median_bond_angstrom": 2.512}}, "largest_force_left_ev_angstrom": 0.059, "structure_from_learned_potential": {"lattice_angstrom": [[11.637, 0.0, 0.0], [0.0, 11.637, 0.0], [0.0, 0.0, 11.637]], "sites_fractional": [["La", 0.0188, 0.8122, 0.4177], ["O", 0.554, 0.0138, 0.6459], ["O", 0.0914, 0.5173, 0.337], ["Al", 0.7857, 0.2204, 0.5263], ["La", 0.3379, 0.4147, 0.9896], ["O", 0.8944, 0.4943, 0.6207], ["La", 0.2238, 0.0141, 0.2504], ["N", 0.4899, 0.3185, 0.3758], ["O", 0.8619, 0.693, 0.3855], ["N", 0.6456, 0.7932, 0.5167], ["La", 0.7927, 0.8051, 0.1798], ["La", 0.8358, 0.7391, 0.8432], ["La", 0.0577, 0.4092, 0.5314], ["O", 0.5348, 0.2955, 0.1249], ["La", 0.8966, 0.2831, 0.0798], ["La", 0.8742, 0.3618, 0.7891], ["N", 0.9491, 0.1623, 0.9268], ["La", 0.7514, 0.9621, 0.5794], ["Al", 0.727, 0.0418, 0.2982], ["O", 0.0595, 0.2914, 0.7028], ["O", 0.6152, 0.9591, 0.2319], ["La", 0.5557, 0.5623, 0.219], ["N", 0.7027, 0.296, 0.9119], ["O", 0.7721, 0.0647, 0.7652], ["O", 0.4632, 0.5999, 0.6825], ["N", 0.7863, 0.1481, 0.1924], ["O", 0.3127, 0.2297, 0.8896], ["Al", 0.7807, 0.4362, 0.5362], ["La", 0.247, 0.9558, 0.5606], ["La", 0.6035, 0.4953, 0.781], ["La", 0.0682, 0.5435, 0.9602], ["La", 0.3608, 0.0266, 0.8284], ["N", 0.7389, 0.4397, 0.1373], ["O", 0.4772, 0.3478, 0.689], ["La", 0.2027, 0.8257, 0.9633], ["O", 0.3679, 0.8024, 0.561], ["O", 0.8281, 0.8723, 0.9914], ["La", 0.9863, 0.091, 0.7374], ["La", 0.257, 0.6382, 0.246], ["La", 0.9641, 0.1353, 0.3633], ["O", 0.9184, 0.8701, 0.6898], ["O", 0.0739, 0.1464, 0.1921], ["N", 0.6876, 0.1245, 0.4349], ["La", 0.4692, 0.4802, 0.5067], ["O", 0.9092, 0.628, 0.1272], ["O", 0.3755, 0.9961, 0.3899], ["N", 0.1545, 0.9554, 0.7718], ["O", 0.3536, 0.4461, 0.196], ["O", 0.5438, 0.0588, 0.9257], ["La", 0.6838, 0.3035, 0.3004], ["La", 0.479, 0.1404, 0.4877], ["La", 0.7688, 0.06, 0.9643], ["O", 0.4394, 0.7221, 0.1616], ["O", 0.6875, 0.6747, 0.0623], ["N", 0.0988, 0.3659, 0.0572], ["O", 0.0647, 0.7246, 0.8308], ["O", 0.2362, 0.4904, 0.8338], ["Al", 0.629, 0.3746, 0.0277], ["La", 0.1711, 0.3334, 0.2497], ["La", 0.1488, 0.1649, 0.9998], ["La", 0.526, 0.8016, 0.6776], ["La", 0.5074, 0.7103, 0.9762], ["O", 0.1543, 0.8086, 0.27], ["N", 0.2896, 0.9948, 0.0335], ["N", 0.7275, 0.3186, 0.6375], ["O", 0.1022, 0.9922, 0.4236], ["O", 0.8938, 0.1178, 0.5592], ["N", 0.6832, 0.5227, 0.4467], ["N", 0.5284, 0.4957, 0.9715], ["O", 0.1226, 0.7771, 0.5911], ["N", 0.8557, 0.5359, 0.9032], ["La", 0.267, 0.6405, 0.6874], ["Al", 0.4236, 0.3112, 0.2343], ["Al", 0.7919, 0.5613, 0.0464], ["La", 0.494, 0.8206, 0.3675], ["N", 0.8564, 0.3334, 0.4269], ["O", 0.256, 0.4777, 0.5764], ["O", 0.3308, 0.1258, 0.642], ["O", 0.3706, 0.8043, 0.8498], ["N", 0.3242, 0.1959, 0.1974], ["O", 0.6546, 0.7126, 0.2938], ["La", 0.6037, 0.1931, 0.7623], ["Al", 0.7134, 0.6786, 0.4337], ["O", 0.6426, 0.702, 0.814], ["Al", 0.0629, 0.8327, 0.7212], ["La", 0.8977, 0.5212, 0.2968], ["La", 0.4758, 0.079, 0.1085], ["La", 0.2744, 0.313, 0.7073], ["O", 0.4244, 0.6217, 0.3712], ["O", 0.8461, 0.9464, 0.342], ["O", 0.1135, 0.2579, 0.4231], ["O", 0.2225, 0.6399, 0.0473]]}, "structure_after_r2scan": {"lattice_angstrom": [[11.682, 0.127, 0.127], [0.127, 11.683, 0.094], [0.127, 0.094, 11.626]], "sites_fractional": [["La", 0.0161, 0.812, 0.4185], ["O", 0.5539, 0.0121, 0.6521], ["O", 0.0907, 0.5148, 0.3347], ["Al", 0.7851, 0.2207, 0.5266], ["La", 0.3421, 0.4147, 0.9891], ["O", 0.8936, 0.4916, 0.614], ["La", 0.2225, 0.0091, 0.2491], ["N", 0.4897, 0.3152, 0.3771], ["O", 0.8602, 0.6942, 0.38], ["N", 0.6454, 0.7971, 0.5113], ["La", 0.7899, 0.8055, 0.1817], ["La", 0.833, 0.7403, 0.8524], ["La", 0.0591, 0.4069, 0.5289], ["O", 0.537, 0.2991, 0.1271], ["La", 0.9004, 0.2834, 0.083], ["La", 0.8735, 0.3612, 0.7906], ["N", 0.9451, 0.169, 0.9279], ["La", 0.7504, 0.9619, 0.5835], ["Al", 0.7304, 0.042, 0.3004], ["O", 0.0614, 0.2907, 0.7048], ["O", 0.6224, 0.9611, 0.2331], ["La", 0.5535, 0.5606, 0.2194], ["N", 0.6982, 0.2987, 0.9086], ["O", 0.7714, 0.066, 0.7698], ["O", 0.4623, 0.6004, 0.6814], ["N", 0.7887, 0.1503, 0.1943], ["O", 0.3177, 0.2284, 0.8894], ["Al", 0.7813, 0.4347, 0.5339], ["La", 0.2416, 0.9574, 0.5639], ["La", 0.6047, 0.4965, 0.7791], ["La", 0.0691, 0.5453, 0.9613], ["La", 0.3708, 0.0261, 0.8267], ["N", 0.7377, 0.4402, 0.1351], ["O", 0.4746, 0.3512, 0.692], ["La", 0.2024, 0.8281, 0.9612], ["O", 0.3676, 0.8066, 0.5593], ["O", 0.8288, 0.8787, 0.995], ["La", 0.9817, 0.0909, 0.7409], ["La", 0.2545, 0.6352, 0.2456], ["La", 0.9638, 0.1332, 0.3653], ["O", 0.9153, 0.8675, 0.6939], ["O", 0.0758, 0.1474, 0.1912], ["N", 0.6896, 0.1249, 0.4376], ["La", 0.4695, 0.4763, 0.5087], ["O", 0.9092, 0.6246, 0.1233], ["O", 0.3753, 0.995, 0.3846], ["N", 0.1481, 0.9542, 0.7707], ["O", 0.3522, 0.4446, 0.1981], ["O", 0.5428, 0.0593, 0.9281], ["La", 0.6843, 0.3035, 0.3011], ["La", 0.4785, 0.1332, 0.4848], ["La", 0.7647, 0.0662, 0.9702], ["O", 0.4405, 0.7227, 0.1628], ["O", 0.6942, 0.6792, 0.0533], ["N", 0.103, 0.365, 0.0539], ["O", 0.0673, 0.7222, 0.8309], ["O", 0.2382, 0.4903, 0.8339], ["Al", 0.6303, 0.3777, 0.0276], ["La", 0.1705, 0.3293, 0.2462], ["La", 0.1505, 0.1658, 0.9948], ["La", 0.5251, 0.7976, 0.6733], ["La", 0.509, 0.7128, 0.9758], ["O", 0.1536, 0.8077, 0.2715], ["N", 0.2874, 0.9943, 0.0348], ["N", 0.7272, 0.3198, 0.6371], ["O", 0.1014, 0.9893, 0.424], ["O", 0.8919, 0.1171, 0.5623], ["N", 0.6831, 0.5238, 0.4475], ["N", 0.5295, 0.5005, 0.9725], ["O", 0.1215, 0.7779, 0.5922], ["N", 0.8605, 0.5337, 0.9025], ["La", 0.264, 0.6387, 0.6861], ["Al", 0.4242, 0.3105, 0.2364], ["Al", 0.7936, 0.5604, 0.0451], ["La", 0.4891, 0.8172, 0.3661], ["N", 0.8565, 0.3318, 0.4244], ["O", 0.2547, 0.4776, 0.5776], ["O", 0.332, 0.1258, 0.6408], ["O", 0.3744, 0.8112, 0.8493], ["N", 0.3276, 0.1974, 0.1973], ["O", 0.6527, 0.708, 0.2913], ["La", 0.6037, 0.1976, 0.7615], ["Al", 0.7123, 0.6787, 0.4316], ["O", 0.6456, 0.7013, 0.8085], ["Al", 0.06, 0.8318, 0.7229], ["La", 0.8974, 0.5214, 0.2962], ["La", 0.4735, 0.0793, 0.1112], ["La", 0.273, 0.3132, 0.7092], ["O", 0.4208, 0.6187, 0.3728], ["O", 0.8492, 0.9463, 0.3439], ["O", 0.1115, 0.2552, 0.4212], ["O", 0.2236, 0.6403, 0.0467]]}, "run_times": ["r²SCAN and HSE06 on the channel in our DFT code, 2 runs (3 to 12 atoms): 22 to 28 s each on 16 vCPUs (AMD EPYC, Intel Xeon).", "melt, quench and vibrations of the glass with PET-MAD, 6 runs (92 atoms): 1,746 to 2,002 s each on 4 vCPUs (AMD EPYC).", "r²SCAN relaxation of the glass in our DFT code, 6 runs (92 atoms): 247 to 709 s each on 16 vCPUs (AMD EPYC, Intel Xeon).", "levels of the glass in our DFT code, once with HSE06 and twice with dielectric-dependent PBE0, 6 runs (92 atoms): 242 to 425 s each on 16 vCPUs (AMD EPYC).", "melt and quench of the film with PET-MAD, 16 runs (115 atoms): 1,530 to 2,993 s each on 4 vCPUs (AMD EPYC).", "relaxation of the sheet on the film with PET-MAD and D3, 16 runs (151 atoms): 333 to 704 s each on 4 vCPUs (AMD EPYC).", "r²SCAN+rVV10 relaxation of the stack in our DFT code, 16 runs (151 atoms): 85 to 222 s each on 16 vCPUs (AMD EPYC)."]}